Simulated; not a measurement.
{"formula": "Zr2ON2", "space_group": "P1", "property": "surface energy and band edges", "of": {"face": "(1 0 0)", "terminations": ["ZrO2, with Zr2N2 at 0.21 Å beneath it as cut", "N, with ZrO at 0.15 Å and O at 0.27 Å beneath it as cut"]}, "method": {"name": "r²SCAN on a slab", "program": "dft"}, "notes": ["The cut breaks 9.6 Zr–N (2.13 to 2.21 Å) and 6.9 Zr–O (2.16 to 2.34 Å) bonds per nm², for the two new faces together.", "The slab's two sides differ, so its energy and stress are their means, and any pair of numbers is in the order of the terminations.", "The slab is bare and stoichiometric. A learned potential (PET-OMat) chose its cut.", "The remaining notes are on the crystal's structure and ground state.", "The gap in r²SCAN is typically 20 to 30% too narrow, by our tests."], "caution": "Some of these results are doubtful; see the notes after them.", "structure": {"cell": {"a": 8.772, "b": 8.777, "c": 8.796, "alpha": 109.43, "beta": 109.42, "gamma": 109.43}, "sites": [["Zr", "1a", 0, 0, 0], ["Zr", "1a", 0.0034, 0.5009, 0.4927], ["Zr", "1a", 0.0417, 0.7843, 0.3204], ["Zr", "1a", 0.2204, 0.7494, 0.0427], ["Zr", "1a", 0.2468, 0.0384, 0.7793], ["Zr", "1a", 0.255, 0.5306, 0.274], ["Zr", "1a", 0.2833, 0.3145, 0.5337], ["Zr", "1a", 0.4686, 0.2919, 0.2493], ["Zr", "1a", 0.5011, 0.0689, 0.5691], ["Zr", "1a", 0.5083, 0.5642, 0.0707], ["Zr", "1a", 0.5472, 0.7828, 0.8189], ["Zr", "1a", 0.7258, 0.2554, 0.0321], ["Zr", "1a", 0.7561, 0.5425, 0.7958], ["Zr", "1a", 0.7682, 0.0334, 0.2855], ["Zr", "1a", 0.7939, 0.8163, 0.5347], ["Zr", "1a", 0.9738, 0.2852, 0.7532], ["O", "1a", 0.2691, 0.9977, 0.0209], ["O", "1a", 0.2881, 0.5862, 0.5601], ["O", "1a", 0.4779, 0.9811, 0.7651], ["O", "1a", 0.4828, 0.814, 0.0487], ["O", "1a", 0.5336, 0.2929, 0.51], ["O", "1a", 0.7093, 0.0237, 0.5082], ["O", "1a", 0.7205, 0.2746, 0.3046], ["O", "1a", 0.9924, 0.5461, 0.7497], ["N", "1a", 0.0186, 0.7618, 0.5628], ["N", "1a", 0.0258, 0.2645, 0.5219], ["N", "1a", 0.0286, 0.0806, 0.7959], ["N", "1a", 0.2144, 0.2612, 0.255], ["N", "1a", 0.222, 0.4937, 0.0114], ["N", "1a", 0.2513, 0.0718, 0.5507], ["N", "1a", 0.3071, 0.8094, 0.3191], ["N", "1a", 0.4964, 0.303, 0.0142], ["N", "1a", 0.5145, 0.5245, 0.8152], ["N", "1a", 0.528, 0.5654, 0.3303], ["N", "1a", 0.7394, 0.7598, 0.7379], ["N", "1a", 0.7636, 0.3014, 0.8239], ["N", "1a", 0.7889, 0.7995, 0.2727], ["N", "1a", 0.7944, 0.0447, 0.0563], ["N", "1a", 0.9824, 0.4986, 0.2432], ["N", "1a", 0.984, 0.7709, 0.0531]], "relaxed_in": "r²SCAN", "starting_structure": "a calculated one from the Materials Project", "slab": {"atoms": 120, "thickness_A": 21.5, "surface_cell": {"a": 8.78, "b": 8.8, "gamma": 109.4}}}, "values": {"mean_surface_energy_J_per_m2": null, "ionisation_energy_eV": null, "electron_affinity_eV": null}, "ground_state": {"method": "r²SCAN", "program": "dft", "energy_above_hull_meV_per_atom": 0, "magnetic_order": "none"}, "notes_on_the_results": {"notes": ["As cut, the slab has an electric field inside, from a polar cut or from charge that passes between its sides, and it wasn't relaxed. Another termination of this face needn't have one. Such a field tilts a slab's levels, and makes its energy depend on its thickness. So its figures are unreliable, and none is given as a value."], "on_the_method": {"known_error": "None applies, since it gives no value."}}, "run_times": {"this_property": ["The learned potential PET-OMat, first guess at the structure, which DFT may not use (40 atoms): 12 s on 4 vCPUs (AMD EPYC).", "The learned potential PET-OMat, screening and relaxations of candidate slabs, 7 runs: from 86 s (at most 128 atoms, 1 face) to 6.5 min (at most 128 atoms, 12 faces) on 16 vCPUs, summing to 19 min.", "r²SCAN single point, 27 runs: from 10 s (40 atoms, 36 k-points) to 13 min (120 atoms, 49 k-points, cell with vacuum) on 16 vCPUs, summing to 97 min.", "r²SCAN single point with band energies, 2 runs (40 atoms, bands at 1 k-point): 14 s (18 k-points) and 23 s (3×3×3 k-mesh) on 16 vCPUs (Intel Xeon).", "HSE06 single point with band energies (40 atoms, 3×3×3 k-mesh, bands at 2 k-points): 69 s on 32 vCPUs (AMD EPYC).", "Together these used 32 vCPU-hours.", "These runs were for 10 cuts of its faces together."]}}